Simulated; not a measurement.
{"subject": "SiGe with Be on 1.56% of the Si sites (3.7×10²⁰ cm⁻³)", "series": ["Dopants on 1.56% of the Si sites of SiGe (3.7×10²⁰ cm⁻³)", "Be on Si in SiGe"], "host": {"name": "SiGe", "space_group": "F-43m", "conventional_vectors_ang": {"a": [5.547, 0.0, 0.0], "b": [0.0, 5.547, 0.0], "c": [0.0, 0.0, 5.547]}, "about": "Its lattice was relaxed beforehand in our DFT code, with r²SCAN. It's an ordered model of an alloy whose real crystals are usually disordered.", "conduction_edge_at": "0.83 of the way from Γ to X", "valence_edge_at": "Γ"}, "cell": {"about": "One neutral dopant in a periodic cell with the undoped lattice, so the dopants form an ordered array, all of them substitutional, with no pairs, clusters or compensating defects. It doesn't show whether so much can be dissolved, or how much of it would be active in a real sample. In particular, one neutral dopant can't form a negative DX centre by taking another's electron.", "formula": "Ge64Si63Be", "nearest_dopants_apart_ang": 15.7, "vectors_ang": [[0.0, 11.094, 11.094], [11.094, 0.0, 11.094], [11.094, 11.094, 0.0]]}, "structure": {"method": "r²SCAN in VASP 6.6.1 (our patched build), on a k-mesh of 3×3×3, through Γ, with our own optimiser. PBEsol first relaxed 6 starts with no symmetry in a cell of 64 atoms: the dopant on its site, with its neighbours moved out or in, with a bond broken in either of two ways, and shaken. r²SCAN then relaxed the lowest few there, each with the symmetry that it nearly had, and the best once more with no symmetry and a bond stretched. The lowest, and up to three others that might be lower at this concentration, were then relaxed in this cell. A form with less symmetry is taken only if it's lower by about 0.03 eV. In r²SCAN, a dopant whose valence differs from the replaced atom's began with a moment, and unless one is given lost it, or was lower without it. A hybrid's own relaxation, which wasn't run, might trap a carrier that this leaves free.", "site": "Si site, beside 4 Ge", "point_group": "-43m", "keeps_the_site's_symmetry": true, "dopant's_move_ang": 0.0, "bonds_ang": ["Ge 2.254", "Ge 2.254", "Ge 2.254", "Ge 2.254"], "the_replaced_atom's_bonds_ang": ["Ge 2.402", "Ge 2.402", "Ge 2.402", "Ge 2.402"], "atoms_near_the_dopant_ang": ["Be 0.000 0.000 0.000", "Ge 1.301 -1.301 1.301", "Ge 1.301 1.301 -1.301", "Ge -1.301 -1.301 -1.301", "Ge -1.301 1.301 1.301", "Si 2.746 2.746 -0.030", "Si -2.746 -2.746 -0.030", "Si 2.746 -0.030 2.746", "Si 0.030 -2.746 2.746", "Si -2.746 -0.030 -2.746", "Si 0.030 2.746 -2.746", "Si -0.030 2.746 2.746", "Si -2.746 0.030 2.746", "Si -2.746 2.746 0.030", "Si -0.030 -2.746 -2.746", "Si 2.746 0.030 -2.746", "Si 2.746 -2.746 0.030"]}, "lattice_strain": {"method": "r²SCAN in VASP 6.6.1 (our patched build): the doped cell's stress, less the undoped cell's and corrected for the plane waves' cutoff and the forces left on its atoms, over the host's stiffness. This is the strain that would free the cell, to first order, averaged over the dopant's orientations. It includes the free carriers' own effect. The bands below are at the undoped lattice, and the gap's further change is the undoped host's under this strain, in r²SCAN.", "known_error": "Against measured lattices, for 17 dopants in Si, Ge, diamond, GaAs, GaSb and two oxides, the median error in the strain over the dopants' density was 0.25 Å³, or 9%, with every sign right, which passed our check. In those oxides, Nb's in SrTiO₃ was 1% too large, and Sn's in In₂O₃ 37% too small. It has no layered host.", "mean_linear_strain_percent": -0.094, "linear_strain_over_the_dopants'_density_ang3": -2.58, "gap's_further_change_eV": -0.004}, "bands": {"method": "Each method is a self-consistent run in VASP 6.6.1 (our patched build) on the structure above, with a Gaussian smearing of 0.08 eV and no spin–orbit coupling. Our own script unfolds its orbitals by projecting them on the host's Bloch states. A doped cell's band edge is where most of the weight of the host's edge state has gone, so the dopant's own states may lie in the gap beyond it. Where the dopant splits degenerate states, an edge or valley is the mean of those that fold onto one k-point of the cell. Changes are from the same cell with no dopant, and an edge's own shift is against the mean potential at the cores of the host's atoms beyond the dopant's neighbours. A share on an atom is that of the weight within all the atoms' spheres. Carriers count as free where over half of their orbital (or 35%, if that gives a whole number of them) lies on the host's few states nearest the edge, or nearly all on its nearest dozen, and the edge itself holds some. Two filled orbitals that share one such state evenly count as one. The plane waves reach 330 eV, with the PAW files Be_GW, Ge_GW and Si_GW. The undoped host's Fermi surface for that many carriers comes from fine k-meshes of its primitive cell, in the same method, at 0 K, and gives the rigid bands' values. The unfolded band's shift and slope at 4 pairs of k-points then give the values with the dopant, and those with the same carriers in a uniform background in its place. Those points lie away from the array's Bragg planes, on HSE06's surface for the nearest of 0.5, 1, 2 or 3 carriers in the cell. An ordered array also slows an orbital just by mixing in the host's states that it folds nearby, as a random alloy wouldn't. So the slope is divided by that which the same mixture of up to 14 of the nearest would have in the rigid bands. The Fermi level and the edges keep the array's repulsion between those states, except among nearly level ones, whose mean is taken. The optical mass is ne²/ε₀ωp², with ωp unscreened, so a measured plasma edge lies lower by about √ε∞. It has no enhancement by phonons. None of these functionals has the carriers' dynamical screening, which narrows a real doped crystal's gap, and only the hybrid has part of their exchange. The array folds host states near the valence edge onto each other, and the dopant's self-consistent potential mixes them. The scattering potential is the root-mean-square matrix element between those that first become nearly level, about 0.26 eV from the edge and 0.49 Å⁻¹ apart, times the cell's volume. Where a second band is nearly level at the same wavevector, the mean includes the element with it too, which may be zero by symmetry. In the Born approximation the rate of scattering between them goes as its square. It isn't a mobility, and says nothing of scattering between other states. It's left out where the dopant mixes them strongly with further levels.", "known_error": "The masses missed our check against measured plasma energies: for 10 pairs of host and dopant, HSE06's median error was 32%, and the meta-GGAs' 19 to 34%. In HSE06, Mo in In₂O₃ got no mass, and counts as a miss. P in Ge was within 1%, Sn in In₂O₃ about 10% too light, C in GaAs 45% too heavy, and Nb in SrTiO₃ 65% too light. Two labs' masses for Al in ZnO themselves differ by a factor of 1.8. The rise of the absorption edge, or of the Fermi level over the valence edge, missed our check: for 10 donors in oxides and GaN, HSE06's was always above the measured one, by a median of 0.24 eV, or 82%, and the meta-GGAs' by 0.23 to 0.29 eV. It had the right order in 39 of the 41 pairs of one lab's samples that differ by over 0.05 eV. The gap's narrowing by carriers missed our check: for Si in β-Ga₂O₃ and Zn in GaAs, HSE06 gave only about 12% of that inferred from measurements, and the meta-GGAs about 5%. In our tests on F in ZnO and Al in Si, a cutoff of 620 eV with finer grids moved the meta-GGAs' change of gap, Fermi level and mass by at most 1%. For Al in 54 atoms of Si, a finer k-mesh moved HSE06's by 3%, 1% and under 1%. The array's shape matters. For 147 dopants in two shapes of cell, scaled to one concentration, r²SCAN's change of gap differed by a median of 0.012 eV (28% of it), and for one in ten by over 0.04 eV, or more than its own size. Between two shapes of cell, for 120 donors and acceptors in r²SCAN, the dopant's effect on the Fermi level differed by a median of 0.006 eV (2% of its depth), and for one in ten by over 0.04 eV (9%). Its effect on the mass differed by under 4% of the mass for nine in ten.", "r²SCAN, a meta-GGA": {"k_mesh": "5×5×5, through Γ", "spin": "It was run without spin.", "outcome": "Each dopant gives 2 free holes to the host's valence band, or 7.3×10²⁰ cm⁻³.", "undoped_gap_eV": 0.774, "gap_change_eV": -0.067, "conduction_edge": {"shift_eV": 0.046, "weight_kept_percent": 99, "on_the_dopant_percent": 0.2}, "valence_edge": {"shift_eV": 0.113, "weight_kept_percent": 93, "on_the_dopant_percent": 2.2}, "next_valleys": [{"band": "conduction", "at": "L", "from_the_edge_when_undoped_eV": 0.421, "change_eV": -0.005}], "free_holes": {"with_the_dopant": {"fermi_level_below_the_valence_edge_eV": 0.27, "fermi_level_below_the_conduction_edge_eV": 0.976, "optical_mass_in_electron_masses": 0.323, "unscreened_plasma_energy_eV": 1.77}, "undoped_in_a_uniform_background": {"gap_change_eV": 0.016, "fermi_level_below_the_valence_edge_eV": 0.295, "optical_mass_in_electron_masses": 0.313, "unscreened_plasma_energy_eV": 1.8}, "undoped_with_rigid_bands": {"fermi_level_below_the_valence_edge_eV": 0.296, "optical_mass_in_electron_masses": 0.312, "unscreened_plasma_energy_eV": 1.8, "states_at_the_fermi_level_per_eV_cm3": 4e+21}, "rigid_bands'_change_with_spin_orbit_coupling": {"fermi_level's_depth_eV": 0.055, "optical_mass_percent": 9}}, "band_at_the_fermi_surface": {"slope_over_the_undoped_band's": 0.97, "at_each_pair_of_k_points": [0.91, 0.98, 0.98, 0.98], "with_only_the_seven_nearest_put_down_to_the_array": 0.96, "with_the_array's_own_slowing": 0.81, "weight_kept_percent": 75, "on_the_dopant_percent": 3.5, "mostly_in_its_shell": "p", "on_the_replaced_atom_when_undoped_percent": 0.6}, "scattering_potential_for_holes_eV_ang3": 72.0}, "TASK, a meta-GGA made for band gaps": {"k_mesh": "5×5×5, through Γ", "spin": "It was run without spin.", "outcome": "Each dopant gives 2 free holes to the host's valence band, or 7.3×10²⁰ cm⁻³.", "undoped_gap_eV": 1.105, "gap_change_eV": -0.076, "conduction_edge": {"shift_eV": 0.05, "weight_kept_percent": 99, "on_the_dopant_percent": 0.2}, "valence_edge": {"shift_eV": 0.126, "weight_kept_percent": 93, "on_the_dopant_percent": 2.0}, "next_valleys": [{"band": "conduction", "at": "L", "from_the_edge_when_undoped_eV": 0.541, "change_eV": -0.007}], "free_holes": {"with_the_dopant": {"fermi_level_below_the_valence_edge_eV": 0.298, "fermi_level_below_the_conduction_edge_eV": 1.327, "optical_mass_in_electron_masses": 0.301, "unscreened_plasma_energy_eV": 1.83}, "undoped_in_a_uniform_background": {"gap_change_eV": 0.018, "fermi_level_below_the_valence_edge_eV": 0.329, "optical_mass_in_electron_masses": 0.289, "unscreened_plasma_energy_eV": 1.87}, "undoped_with_rigid_bands": {"fermi_level_below_the_valence_edge_eV": 0.329, "optical_mass_in_electron_masses": 0.289, "unscreened_plasma_energy_eV": 1.87, "states_at_the_fermi_level_per_eV_cm3": 3.6e+21}}, "band_at_the_fermi_surface": {"slope_over_the_undoped_band's": 0.96, "at_each_pair_of_k_points": [0.9, 0.97, 0.97, 0.97], "with_only_the_seven_nearest_put_down_to_the_array": 0.95, "with_the_array's_own_slowing": 0.8, "weight_kept_percent": 75, "on_the_dopant_percent": 3.3, "mostly_in_its_shell": "p", "on_the_replaced_atom_when_undoped_percent": 0.6}, "scattering_potential_for_holes_eV_ang3": 72.0}, "LAK, a meta-GGA made for gaps and bonding": {"k_mesh": "5×5×5, through Γ", "spin": "It was run without spin.", "outcome": "Each dopant gives 2 free holes to the host's valence band, or 7.3×10²⁰ cm⁻³.", "undoped_gap_eV": 1.111, "gap_change_eV": -0.08, "conduction_edge": {"shift_eV": 0.048, "weight_kept_percent": 99, "on_the_dopant_percent": 0.2}, "valence_edge": {"shift_eV": 0.128, "weight_kept_percent": 91, "on_the_dopant_percent": 2.8, "split_between": [{"shift_eV": -0.488, "weight_percent": 9}, {"shift_eV": 0.128, "weight_percent": 91}]}, "next_valleys": [{"band": "conduction", "at": "L", "from_the_edge_when_undoped_eV": 0.451, "change_eV": -0.006}], "free_holes": {"with_the_dopant": {"fermi_level_below_the_valence_edge_eV": 0.256, "fermi_level_below_the_conduction_edge_eV": 1.287, "optical_mass_in_electron_masses": 0.347, "unscreened_plasma_energy_eV": 1.71}, "undoped_in_a_uniform_background": {"gap_change_eV": 0.015, "fermi_level_below_the_valence_edge_eV": 0.289, "optical_mass_in_electron_masses": 0.33, "unscreened_plasma_energy_eV": 1.75}, "undoped_with_rigid_bands": {"fermi_level_below_the_valence_edge_eV": 0.289, "optical_mass_in_electron_masses": 0.329, "unscreened_plasma_energy_eV": 1.75, "states_at_the_fermi_level_per_eV_cm3": 4.1e+21}}, "band_at_the_fermi_surface": {"slope_over_the_undoped_band's": 0.95, "at_each_pair_of_k_points": [0.87, 0.97, 0.96, 0.96], "with_only_the_seven_nearest_put_down_to_the_array": 0.93, "with_the_array's_own_slowing": 0.75, "weight_kept_percent": 69, "on_the_dopant_percent": 4.5, "mostly_in_its_shell": "p", "on_the_replaced_atom_when_undoped_percent": 0.6}, "scattering_potential_for_holes_eV_ang3": 73.0, "notes": ["The mass with the dopant is rough, and may change much with the cell, since the band keeps only 69% of its weight at the sampled k-points."]}, "no_result": {"HSE06": "It wasn't run in this cell."}, "agreement": "The methods agree on the number of free carriers. At the undoped lattice the gap narrows in r²SCAN, TASK and LAK. Against the rigid bands', the optical mass changes by no more than 8% in r²SCAN, TASK and LAK."}, "run_times": ["PBEsol relaxation of a doped cell in VASP, 6 runs (64 atoms): 211 to 352 s each on 8 vCPUs (Intel Xeon).", "r²SCAN relaxation of a doped cell in VASP (64 atoms): 495 s on 16 vCPUs (AMD EPYC).", "r²SCAN relaxation of a doped cell in VASP, 2 runs (64 to 128 atoms): 456 to 723 s each on 32 vCPUs (AMD EPYC).", "r²SCAN bands of the doped cell in VASP (128 atoms): 1,691 s on 32 vCPUs (AMD EPYC).", "r²SCAN stress of the doped cell in VASP (128 atoms): 1,817 s on 32 vCPUs (AMD EPYC).", "r²SCAN stress of the undoped cell in VASP (128 atoms): 1,662 s on 32 vCPUs (AMD EPYC).", "r²SCAN bands of the undoped cell in VASP (128 atoms): 1,464 s on 32 vCPUs (AMD EPYC).", "r²SCAN bands of the undoped cell with carriers in a uniform background in VASP (128 atoms): 1,591 s on 32 vCPUs (AMD EPYC).", "TASK bands of the doped cell in VASP (128 atoms): 1,363 s on 32 vCPUs (AMD EPYC).", "TASK bands of the undoped cell in VASP (128 atoms): 1,194 s on 32 vCPUs (AMD EPYC).", "TASK bands of the undoped cell with carriers in a uniform background in VASP (128 atoms): 1,419 s on 32 vCPUs (AMD EPYC).", "LAK bands of the doped cell in VASP (128 atoms): 1,843 s on 32 vCPUs (AMD EPYC).", "LAK bands of the undoped cell in VASP (128 atoms): 1,753 s on 32 vCPUs (Intel Xeon).", "LAK bands of the undoped cell with carriers in a uniform background in VASP (128 atoms): 1,647 s on 32 vCPUs (AMD EPYC)."]}